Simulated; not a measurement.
{"material": "amorphous Sc₀.₆Y₀.₄O₁.₅ on GaN", "family": "amorphous insulators on GaN and silicon carbide", "design": {"channel": "GaN", "host": "Sc", "guest": "Y", "share": 0.4, "nitrogen": 0}, "what": "band alignment of amorphous Sc₀.₆Y₀.₄O₁.₅ on GaN(0001)", "method": "The line-up is the mean of 10 stacks in r²SCAN, and the insulator's edges are the median of 6 vibrating cells in dielectric-dependent PBE0. All were quenched with the learned potential PET-MAD. The channel's edges are HSE06's, with spin–orbit coupling. The code is our DFT code, but for the channel's lattice and spin–orbit shift and the permittivity, which are VASP's. The interfaces are abrupt, with no interlayer. A stack has a gap if r²SCAN gives it over 0.3 eV at its one k-point. The others are averaged in, and the barriers are unsound if they are the majority. The optical permittivity is from r²SCAN in VASP.", "check_against_measurements": {"summary": "Barriers for holes were compared with 18 photoemission values from three groups, mostly of simple oxides on GaN. A change of insulator within one group's values was 0.63 eV off, against 1.03 eV for predicting no change, but among the metal oxides alone it was hardly better than predicting no change. Barriers for electrons failed the same check (1.6 eV off, no better than no change), and oxynitrides, the interface's own dipole and the other properties are unchecked.", "properties": {"barrier for holes": {"bar": "missed, with an error in a change of 0.63 eV, where 0.5 was allowed and predicting no change gives 1.03", "least_change_taken_as_resolved": "0.65 eV"}}, "failed": {"barrier for electrons": "an error in a change of 1.63 eV, against a bar of 0.50 and 1.60 for predicting no change"}}, "known_limit": "Against 12 measured cases on GaN and SiC, ten of this method's conduction edges were within about 0.8 eV, as often high as low. MgO's was about 3 eV too low, and that of an oxide of Al and Ti 1.5 eV too high. So a change in the barrier for electrons between insulators was no better than predicting none.", "caveats": ["By our own rule, a cell is partly crystallised if its cations' strongest Bragg peak is over half a perfect crystal's. Glassy ones have 0.15 to 0.4 of it, and some lie between.", "The hybrid's gaps of these glasses can miss those of real films by about 2 eV either way. Silica's is 9.9 eV against a measured 8.9 (Afanas'ev and Stesmans, 2000), and MgO's barriers on GaN are 2.3 eV for holes and 0.1 for electrons, against a measured 1.2 and 2.8 (Supardan and colleagues, 2019)."], "percent_of_stacks_with_a_gap": 100.0, "channel_gap_ev": 3.154, "values": {"electron_barrier_ev": 1.494, "hole_barrier_ev": 1.162, "insulator_gap_ev": 5.809, "density_g_cm3": 4.289, "optical_permittivity": 4.027}, "standard_errors_of_sampling": {"electron_barrier_ev": 0.11, "hole_barrier_ev": 0.091, "insulator_gap_ev": 0.061, "density_g_cm3": 0.03, "optical_permittivity": 0.026}, "partly_crystallised_but_counted_with_the_rest": {"stacks": "3 of 10", "cells_of_the_glass": "1 of 6"}, "definitions": "The barrier for holes is the channel's valence edge less the insulator's, and that for electrons is the insulator's conduction edge less the channel's. By our own rule, the glass's valence edge passes over one filled level for every 20 anions, which in oxides usually puts it 0.2 to 0.7 eV under the highest, and with nitrogen can put it further. Its conduction edge passes over up to as many empty levels that are spread over fewer than ten atoms.", "run_times": ["r²SCAN and HSE06 on the channel's crystal in our DFT code (4 atoms): 11 s on 16 vCPUs (Intel Xeon).", "melt, quench and vibrations of the glass with PET-MAD, 6 runs (100 atoms): 2,386 to 2,491 s each on 4 vCPUs (AMD EPYC).", "r²SCAN relaxation of the glass in our DFT code, 6 runs (100 atoms): 140 to 402 s each on 16 vCPUs (AMD EPYC, Intel Xeon).", "levels of the glass in our DFT code, once with HSE06 and twice with dielectric-dependent PBE0, 6 runs (100 atoms): 221 to 456 s each on 16 vCPUs (AMD EPYC, Intel Xeon).", "melt and quench of the insulator on the channel with PET-MAD, 10 runs (282 atoms): 940 to 3,531 s each on 16 vCPUs (AMD EPYC, Intel Xeon).", "r²SCAN relaxation of the stack in our DFT code, 10 runs (372 atoms): 369 to 1,076 s each on 16 vCPUs (AMD EPYC, Intel Xeon)."]}